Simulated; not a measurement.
{"formula": "Ni8SiAs2", "space_group": "C2/m", "property": "relaxed structure and formation energy", "method": {"name": "r²SCAN", "program": "dft", "known_error": "On alloys and other crystals with few anions or none in our tests, it missed measured formation enthalpies by 0.05 eV per atom and volumes by 1.5% on average. Its competing phases and elements may have used any of our builds. Put on one zero, their energies agreed within 0.13 meV per atom in nine of ten, but about one magnetic run in fifty ended in another state."}, "notes": ["A learned potential took the relaxation's first steps, and DFT finished it. No distortion of lower symmetry was looked for, except any that an order of spins or orbitals brings, so the crystal may be unstable against one.", "The hull is built from a list of measured and predicted phases of these elements, in the same method. Most of those were relaxed by a learned potential and then loosely by DFT, which in a few left the potential's cell as it was.", "In our tests the cohesive energies of 22 transition metals missed by 0.4 eV per atom on average, and a compound carries its elements' errors in proportion.", "The states at the Fermi level are averaged over about 0.1 eV.", "A label such as Ni1 counts that element's sites, in the structure's order.", "The formation energy is relative to ferromagnetic fcc Ni, diamond Si and black As (not its usual form).", "Our list of phases has no other structure of this formula, so none was compared."], "values": {"formation_energy_eV_per_atom": -0.262, "energy_above_hull_meV_per_atom": 36, "cohesive_energy_eV_per_atom": 4.59, "band_gap_eV": 0.0, "states_at_fermi_level_per_eV_per_atom": 0.56, "unenhanced_sommerfeld_coefficient_mJ_per_K2_per_mol_of_atoms": 1.32, "density_g_per_cm3": 8.57, "volume_Å3_per_atom": 11.41, "magnetic_order": "none", "dimensions_of_bonding": 3, "is_polar": false, "nearest_neighbours_Å": {"Ni–As": 2.29, "Ni–Si": 2.3}, "neighbours": {"Ni1": "2 As at 2.30 Å, 1 Si at 2.33 Å and 7 Ni at 2.45 to 2.70 Å", "Ni2": "3 As (1 at 2.29 and 2 at 2.45 Å), 1 Si at 2.34 Å and 8 Ni at 2.48 to 2.66 Å", "Ni3": "3 As (1 at 2.35 and 2 at 2.52 Å), 8 Ni at 2.53 to 2.70 Å and 2 Si at 2.88 Å", "Ni4": "2 Si at 2.30 Å, 1 As at 2.33 Å and 7 Ni at 2.45 to 2.66 Å [1 more As at 2.91 Å]", "Si": "12 Ni (8 at 2.30 to 2.34 and 4 at 2.88 Å)", "As": "9 Ni at 2.29 to 2.52 Å"}, "shortest_distances_of_other_pairs_Å": {"Si–Si": 3.75}, "lowest_mixture_of_other_formulas": [{"formula": "Ni12As5", "space_group": "I4/m", "share_of_atoms": 0.618, "formation_energy_eV_per_atom": -0.224, "structure_is_by_analogy": true}, {"formula": "Ni3Si", "space_group": "Pm-3m", "share_of_atoms": 0.364, "formation_energy_eV_per_atom": -0.437, "structure_is_from": "the Materials Project"}, {"formula": "Ni", "share_of_atoms": 0.018}], "energy_above_that_mixture_meV_per_atom": 36}, "structure": {"cell": {"a": 12.734, "b": 3.75, "c": 5.793, "beta": 114.87}, "sites": [["Ni", "4i", 0.0878, 0, 0.4426], ["Ni", "4i", 0.1695, 0, 0.9353], ["Ni", "4i", 0.3184, 0, 0.73], ["Ni", "4i", 0.4709, 0, 0.1951], ["Si", "2a", 0, 0, 0], ["As", "4i", 0.3222, 0, 0.3285]], "relaxed_in": "r²SCAN", "before_relaxation": {"source": "a calculated one from the Alexandria database", "space_group": "C2/m", "cell": {"a": 12.875, "b": 3.797, "c": 5.813, "beta": 114.23}, "sites": [["Ni", "4i", 0.0894, 0, 0.4429], ["Ni", "4i", 0.1689, 0, 0.9354], ["Ni", "4i", 0.3182, 0, 0.7326], ["Ni", "4i", 0.4719, 0, 0.1985], ["Si", "2a", 0, 0, 0], ["As", "4i", 0.321, 0, 0.328]]}}, "notes_on_the_results": {"notes": ["Through its 2 As, Ni1 shares edges with 2 Ni, and corners with 12 Ni (Ni–As–Ni 69 to 147°). Through their 3 As, Ni2 and Ni3 each share edges with 4 Ni, and corners with 16 Ni (Ni–As–Ni 62 to 147°). Through its 1 As, Ni4 shares corners with 8 Ni (Ni–As–Ni 62 to 133°). That count leaves out Si.", "The relaxed crystal is itself among the listed phases, one from Alexandria.", "No lower state came from starting with parallel or opposed spins."]}, "run_times": {"relaxation_and_ground_state": ["The learned potential PET-OMat, first guess at the structure, which DFT may not use (11 atoms): 6 s on 4 vCPUs (Intel Xeon).", "r²SCAN single point, 12 runs (11 atoms): from 12 s (72 k-points, spin-polarised) to 62 s (648 k-points) on 4 vCPUs, summing to 6.1 min.", "r²SCAN relaxation (11 atoms, 320 k-points, 6 steps): 29 s on 4 vCPUs (AMD EPYC 9R45).", "r²SCAN single point with band energies (11 atoms, 384 k-points, bands at 414 k-points): 61 s on 4 vCPUs (Intel Xeon 6975P-C).", "Together these used 31 vCPU-minutes."]}}